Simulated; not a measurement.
{"step": "Ir(acac)3* → Ir(acac)2* + acac*", "covered_by": "acac*, 2 in the cell, or 1.1 a nm²", "abbreviations": {"acac": "acetylacetonate, C5H7O2"}, "face": "Ir(211)", "about": "Part of a network of reactions for the thermal atomic layer deposition of Ir on itself. The slab was cut from the crystal at rev-vdW-DF2's lattice (a = 3.859 Å), and is 8.5 Å thick, with its lowest 50% of atoms held. It has (111) terraces three atoms wide, between (100) steps. In rev-vdW-DF2's tests of this slab with Cl, CO and an adatom, a finer k-mesh than the energies' moved an energy of adsorption by up to 0.008 eV (0.4%), a wider cell (where the site was the same) by 0.009 eV (0.5%), and more held layers by 0.02 eV (1.2%), where the percentages are of those energies' mean size.", "method": "Plane-wave PAW DFT in our DFT code. rev-vdW-DF2 made the structures and vibrations, from starts that learned potentials proposed, and r²SCAN+rVV10, optB88-vdW and RPBE are single points on those structures. optB88-vdW is close kin to rev-vdW-DF2, so their agreement shows little. RPBE has no dispersion, so it binds large fragments too weakly, to the slab and to each other. A star marks what is adsorbed. Energies are electronic, with no zero-point energy unless they say so. PET-MAD ran with D3 dispersion. The slab is Ir120, with its lowest 60 atoms held, in a cell of 1.82 nm² by 30 Å, with a dipole correction. Its k-mesh is 2×2 shifted for structures and 2×2 shifted for energies, which are extrapolated from a Gaussian smearing of 0.2 eV. Each energy had a search for lower electronic states. rev-vdW-DF2's also tested for a magnet, and the other methods have spin only where it found one. In a bond or a structure the slab's atoms are marked (s) and the layer's (l), and z is from the slab's highest atom under the layer alone. Atoms count as bonded within 1.22 times the sum of their covalent radii plus 0.1 Å, and hollows of different stacking aren't told apart. Wavenumbers are with the slab held still, so by the reduced mass the stretch of a bond to one of its atoms is too low, by up to about half where that atom is much the lighter. The layer is held still too, so the stretch of a heavy atom's bond to one of its light atoms can be several times too low. The layer's copies are spectators, and whatever the equation names is added to them. Every structure has that same count, which stay whole on the slab but are arranged anew, and its energy is taken against the layer alone, as its own search arranged it, which needn't be the lowest way. What is added can squeeze the spectators into the rest of a small cell, which can cost more than on a wide face at this coverage. Only a metal atom that is added, bare or in a complex, may bond to spectators, and not if one of its ligands is their like. Any other bond to one counts as another species, and so as another step. Whether such a layer would form, or last at a process's temperature, isn't tested here. Each reactant and product is at its lowest found, in a cell of its own with the whole layer. But Ir(acac)3* was sought by landing the free molecule, so a lower form may lie behind a barrier. A path may pass through such a form, and the values still count from the given one.", "the_layer_alone_in_rev-vdW-DF2": {"copies_by_their_bonds": {"C to 1 Ir (×2); O to 1 Ir (×2)": 2}}, "search": "The learned potential PET-MAD began 32 scans, tried tops in 96 further arrangements of the spectators, and refined the lowest. DFT tried 2 of its lowest paths, and a lower one may exist. Moves between sites, of the spectators too, are taken to be faster than the step.", "known_errors": ["Against 15 barriers of small molecules on Ru, Rh, Ir and NiAl, derived from measurements (three are those of functionals that match molecular beams, one of them RPBE), the mean absolute error was 0.41 eV (46% of the mean size) in rev-vdW-DF2, 0.50 (55%) in r²SCAN+rVV10, 0.35 (39%) in optB88-vdW and 0.16 (18%) in RPBE. On average rev-vdW-DF2 put the 7 from the gas 0.56 eV (77%) too low, the 5 splittings on the surface 0.29 eV (31%) too low and the 3 recombinations 0.28 eV (22%) too high. In rev-vdW-DF2, 29 differences between them of over 0.2 eV (0.87 on average) were 58% off, and 86% had the right sign. So rev-vdW-DF2 missed our pass mark (0.2 eV and 25%, with differences under 50% off and 85% right in sign). RPBE met it. Trends between faces are barely tested. No measured case had a halogen, a precursor or a large ligand, or was on Mo or a silicide.", "In all 26 whole reactions that were checked against tabulated enthalpies (of metal halides, carbonyls and RuO₄), all four methods put the way from the gaseous precursor to the film too far uphill, by a mean 1.6 to 1.9 eV a molecule (47% to 57% of the mean size). Their spread doesn't show this error, and how it's shared among the steps is unknown.", "That check is of clean faces. Among spectators only two values were checked, water's binding among O on Ru and CO's barrier to burning among O on Rh (with 0.44 of a layer, against the measured 0.5), and the mean absolute error was 0.18 eV (20% of the mean size) in rev-vdW-DF2, 0.33 (37%) in r²SCAN+rVV10, 0.18 (21%) in optB88-vdW and 0.27 (30%) in RPBE. These are too few for a pass.", "A lower arrangement may exist. A fragment that is no step's reactant has seldom had such a start.", "Of 161 random states and tops on covered faces, a search twice as long from another seed found one lower by over 0.1 eV for 29 (18%), by 1.12 eV at most, and only a higher one for 25. It found one for 1 of the 2 that had none.", "In 14 random cases with no spin in the narrower cells, VASP's r²SCAN+rVV10 gave the saddles' heights over their two ends within 0.008 eV of this program's on average (1.0% of their mean size), and 0.04 eV at worst."], "outcome": "The top is a saddle that was converged on DFT's forces, with a negative curvature along its mode. DFT relaxations from its two sides gave the structures before and after it. Those could stop at 0.05 eV/Å, so either may be a shelf and no true minimum. It's the highest point of a path of several stages, not all of which DFT followed. The reactants are still whole on both sides of this saddle, so it only changes how they're bound. A further search went on from there towards the products, and its top lies 1.04 eV lower in rev-vdW-DF2.", "top_above_the_reactants_eV": {"covered": {"rev-vdW-DF2": 1.23, "r²SCAN+rVV10": 1.28, "optB88-vdW": 1.16, "RPBE": 1.27, "range": "0.12 eV, 10% of their mean size (0.12 eV without RPBE)"}, "clean": {"rev-vdW-DF2": 1.22, "r²SCAN+rVV10": 1.22, "optB88-vdW": 1.21, "RPBE": 1.51}}, "top_above_the_free_molecule_eV": {"covered": {"rev-vdW-DF2": -1.42, "r²SCAN+rVV10": -2.12, "optB88-vdW": -1.75, "RPBE": 2.3, "range": "4.42 eV, 233% of their mean size (0.70 eV without RPBE)", "signs": "differ, but only by RPBE's"}, "clean": {"rev-vdW-DF2": -2.01, "r²SCAN+rVV10": -2.77, "optB88-vdW": -2.12, "RPBE": 1.17}}, "rise_of_the_top_from_the_clean_face_eV": {"rev-vdW-DF2": 0.59, "r²SCAN+rVV10": 0.65, "optB88-vdW": 0.37, "RPBE": 1.13, "range": "0.76 eV, 111% of their mean size (0.28 eV without RPBE)", "signs": "agree"}, "rates": {"about": "By transition-state theory, at kT/h over the highest in free energy of the top and the two sides, with no tunnelling, diffusion or count of equivalent paths. Where two fragments meet, a constant is per site, and is to be multiplied by both coverages. The adsorbate's atoms vibrate harmonically on a rigid slab, with imaginary modes and those under 50 cm⁻¹ raised to that, which understates the entropy of what is loosely bound. They leave out the layer's own vibrations and the entropy of its arrangements. The products apart have no energy here, so no rise to them is counted.", "°C": [200, 300, 400], "forward": {"rev-vdW-DF2_zero_point_change_to_the_top_eV": -0.05, "rev-vdW-DF2_prefactor_over_the_top_at_300_°C_per_s": "8.6e+12", "log10_rate_constant_per_s": {"rev-vdW-DF2": [0.3, 2.5, 4.1], "r²SCAN+rVV10": [-0.2, 2.1, 3.8], "optB88-vdW": [0.9, 3.1, 4.6], "RPBE": [-0.2, 2.1, 3.8], "range": [1.1, 1.0, 0.8], "range_without_RPBE": [1.1, 1.0, 0.8]}}, "from_the_gas": {"about": "Of an ideal gas that is trapped at every collision, and then either leaves or takes this step, on 15 sites a nm². It assumes a free way to where the path begins, which may be a ready hole in the layer, so the real chance may be orders of magnitude lower.", "collisions_per_site_and_s_at_10_Pa": [3600.0, 3300.0, 3100.0], "log10_chance_per_collision_if_the_way_in_is_free": {"rev-vdW-DF2": [0.0, 0.0, 0.0], "r²SCAN+rVV10": [0.0, 0.0, 0.0], "optB88-vdW": [0.0, 0.0, 0.0], "RPBE": [-33.1, -28.8, -25.8], "range": [33.1, 28.8, 25.8], "range_without_RPBE": [0.0, 0.0, 0.0]}}}, "in_rev-vdW-DF2": {"apart": {"Ir(acac)3*": "C to 1 Ir (×3); O to 1 Ir"}, "along_the_path": {"before": {"eV_against_the_top_on_the_structures_mesh": -0.03, "parting_Ir1–O35_Å": 2.05, "bonded": "Ir to 1 Ir; C to 1 Ir (×3); O to 2 Ir"}, "top": {"eV_against_the_top_on_the_structures_mesh": 0.0, "parting_Ir1–O35_Å": 2.05, "bonded": "Ir to 1 Ir; C to 1 Ir (×4); O to 1 Ir"}, "after": {"eV_against_the_top_on_the_structures_mesh": -1.04, "parting_Ir1–O35_Å": 2.0, "bonded": "Ir to 1 Ir; C to 1 Ir (×3); C to 2 Ir"}}, "at_the_top": {"bonds_to_the_slab_Å": {"Ir1–Ir(s)": [2.59], "C8–Ir(s)": [2.23], "C10–Ir(s)": [2.5], "C20–Ir(s)": [2.14], "O21–Ir(s)": [2.18], "C22–Ir(s)": [2.22]}, "own_bonds_Å": {"C2–C6": 1.49, "Ir1–O7": 2.0, "C6–O7": 1.27, "C6–C8": 1.45, "C8–C10": 1.44, "C10–C11": 1.5, "Ir1–O15": 1.99, "C10–O15": 1.29, "C16–C20": 1.5, "C20–O21": 1.32, "C20–C22": 1.46, "C22–C24": 1.45, "C24–C25": 1.51, "Ir1–O29": 2.02, "C24–O29": 1.27, "C30–C34": 1.51, "Ir1–O35": 2.05, "C34–O35": 1.29, "C34–C36": 1.4, "C36–C38": 1.4, "C38–C39": 1.51, "Ir1–O43": 2.16, "C38–O43": 1.28}, "bader_charge_e": -0.17, "bader_charges_e": {"Ir1": 1.28, "C2": 0.0, "C6": 0.78, "O7": -1.04, "C8": -0.14, "C10": 0.69, "C11": 0.02, "O15": -1.05, "C16": 0.02, "C20": 0.63, "O21": -0.97, "C22": -0.13, "C24": 0.82, "C25": 0.01, "O29": -1.07, "C30": 0.01, "C34": 0.73, "O35": -1.06, "C36": -0.06, "C38": 0.77, "C39": 0.02, "O43": -1.07}, "work_function_eV": {"the_layer_alone": 4.29, "with_it": 3.98}, "wavenumbers_cm-1": "33i 22 37 55 66 69 74 83 84 98 105 110 120 122 129 134 151 155 173 179 190 202 212 225 230 238 248 260 268 269 281 291 304 316 332 347 364 412 421 427 435 451 475 485 538 544 559 566 584 637 645 662 665 691 764 821 849 861 890 910 920 923 930 967 973 984 994 998 1000 1004 1008 1011 1014 1014 1019 1161 1180 1186 1205 1222 1253 1289 1333 1335 1337 1340 1344 1345 1376 1384 1391 1395 1398 1400 1404 1411 1419 1420 1422 1423 1428 1434 1436 1450 1491 1509 1512 1542 2897 2908 2916 2916 2919 2941 2953 2976 2979 2993 2995 2999 3009 3010 3013 3021 3039 3047 3048 3052 3103", "to_the_nearest_spectators_Å": ["H3–H(l) 2.03", "O7–H(l) 2.47"], "structure_Å": "Ir1 0.00 0.00 2.71; C2 -2.10 -3.66 2.49; H3 -1.87 -4.54 1.87; H4 -2.14 -3.98 3.54; H5 -3.09 -3.26 2.22; C6 -1.03 -2.63 2.33; O7 -1.38 -1.42 2.46; C8 0.32 -3.08 2.07; H9 0.43 -4.17 2.12; C10 1.56 -2.36 2.27; C11 2.86 -3.11 2.35; H12 2.77 -4.14 1.96; H13 3.63 -2.59 1.76; H14 3.18 -3.15 3.41; O15 1.63 -1.14 2.69; C16 1.42 4.56 2.24; H17 0.88 5.51 2.21; H18 2.29 4.61 1.56; H19 1.79 4.39 3.27; C20 0.54 3.41 1.85; O21 1.08 2.40 1.20; C22 -0.87 3.41 2.22; H23 -1.22 4.42 2.48; C24 -1.82 2.41 2.67; C25 -3.23 2.90 2.90; H26 -3.75 2.22 3.59; H27 -3.77 2.89 1.93; H28 -3.25 3.93 3.27; O29 -1.63 1.18 2.89; C30 2.89 2.46 4.82; H31 3.60 2.18 5.61; H32 3.43 2.67 3.89; H33 2.38 3.38 5.14; C34 1.87 1.37 4.60; O35 1.33 1.38 3.43; C36 1.56 0.52 5.67; H37 2.14 0.65 6.58; C38 0.52 -0.42 5.71; C39 0.27 -1.21 6.97; H40 -0.78 -1.09 7.27; H41 0.42 -2.28 6.76; H42 0.92 -0.91 7.79; O43 -0.27 -0.68 4.74; Ir(s) -0.03 0.33 0.14; Ir(s) 0.56 -2.34 -0.02; Ir(s) -0.56 3.21 0.03; H(l) -3.15 -6.08 2.22; H(l) -3.66 -0.81 1.72"}}, "notes": ["On the clean face, the reactants are still whole on both sides of the saddle, so it only changes how they're bound.", "The two faces' tops are bound in unlike ways, so their difference includes a change of path.", "In RPBE the reactant lies above the free molecule at this structure, so barriers and rates from that state mean little there."], "doubts": ["The barrier to getting through the layer from the gas has no estimate here, and may be what limits this step."], "run_times": ["a search for a fragment's layers with the learned potential PET-MAD (260 atoms): 10,130 s on 16 vCPUs (AMD EPYC).", "anneals by molecular dynamics, and relaxations with a learned potential, and not DFT (148 atoms): 130 s on one shared H100.", "relaxations with a learned potential, and not DFT (148 atoms): 2 s on one shared H100.", "rev-vdW-DF2 relaxation of a slab in our DFT code, 4 runs (148 atoms): 1,134 to 1,424 s each on 16 vCPUs (AMD EPYC).", "rev-vdW-DF2 single point on a slab in our DFT code, with a search for lower electronic states, 3 runs (148 to 191 atoms): 87 to 789 s each on 16 vCPUs (AMD EPYC).", "a search for a fragment's poses with the learned potential PET-MAD (163 atoms): 3,095 s on 16 vCPUs (AMD EPYC).", "a search for a step's saddles with the learned potential PET-MAD, 3 runs (163 to 191 atoms): 7,291 to 7,772 s each on 16 vCPUs (AMD EPYC, Intel Xeon).", "a search for a fragment's poses among spectators with the learned potential PET-MAD (191 atoms): 1,339 s on 16 vCPUs (AMD EPYC).", "rev-vdW-DF2 search for a saddle and its ends in our DFT code, with the learned potential PET-MAD choosing the steps, 2 runs (191 atoms): 4,802 to 5,401 s each on 16 vCPUs (AMD EPYC).", "r²SCAN+rVV10 single point on a slab in our DFT code, with a search for lower electronic states, 2 runs (148 to 191 atoms): 394 to 529 s each on 16 vCPUs (AMD EPYC).", "optB88-vdW single point on a slab in our DFT code, with a search for lower electronic states, 2 runs (148 to 191 atoms): 167 to 178 s each on 16 vCPUs (AMD EPYC).", "RPBE single point on a slab in our DFT code, with a search for lower electronic states, 2 runs (148 to 191 atoms): 148 to 170 s each on 16 vCPUs (AMD EPYC, Intel Xeon).", "rev-vdW-DF2 force constants of an adsorbate by finite differences in our DFT code, 8 runs (191 atoms): 1,672 to 7,382 s each on 16 vCPUs (AMD EPYC, Intel Xeon)."]}